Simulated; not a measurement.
{"stack_from_the_bottom_up": "Ir(111) | about 3 B atoms per nm² | Ir(111)", "subject": "The electrical resistance and the adhesion of a join that holds foreign atoms, such as an etch, a precursor or the air leaves, as at the floor of a via in a chip's wiring.", "series": ["Conductors on both sides of about 3 B atoms per nm² (what changes is the conductor)", "B between two crystals of Ir(111) (what changes is its amount)", "About 3 foreign atoms per nm² between two crystals of Ir(111) (what changes is their element)"], "method": {"structure": "Plane-wave PAW r²SCAN in our DFT code, at 0 K, with a smooth cutoff centred on 570 eV and no spin–orbit coupling. The slab has 91 atoms and 58 Å², with vacuum beyond it and a dipole correction. Its crystals share one plane lattice, at which each bulk was relaxed along the normal. Each lead's outer planes keep that bulk's spacing, and the upper ones move as one block. The rest was relaxed with 12 k-points in the plane and 0.2 eV of Gaussian smearing, without spin.", "search": "The learned potentials PET-MAD-XS and PET-MAD proposed forms, in 1,125 relaxations and short anneals. Those varied each crystal's translation and twin, the foreign atoms' places, and the number of each lead's atoms at its face (by whole formula units), which come from or go to its bulk. 4 of 4 independent searches ended within 0.01 J/m² of PET-MAD's lowest. r²SCAN relaxed 13 forms, and the lowest that kept both leads' crystals whole is given. The faces, their orientation and the repeat were chosen, and the foreign atoms were kept at the join and from forming a gas's molecules, so their loss wasn't tried.", "resistance": "Landauer transmission at zero bias between two semi-infinite perfect crystals, from plane-wave PAW DFT in our DFT code, in r²SCAN, PBEsol, LAK (the meta-GGA of Lebeda, Aschebrock and Kümmel) and PBEsol+SOC (with spin–orbit coupling), all on one structure. The junction's potential comes from a slab of 181 atoms, with about 15 Å or more of each crystal, k-points that span 38 Å or more, a Gaussian smearing of 0.1 eV and no search for lower electronic states. Each crystal's potential comes from a bulk run of its own. The plane waves fade out smoothly around 570 eV in r²SCAN, 330 eV in PBEsol, 570 eV in LAK and 330 eV in PBEsol+SOC. The conductance per area, G, is averaged over the electrons' energies at 300 K, with the atoms at rest, and is summed over 100 inequivalent k-points in r²SCAN, on a fixed mesh of 14×14. With G₁ and G₂ the perfect crystals' ballistic conductances, the specific resistance is 1/G − (1/G₁ + 1/G₂)/2, a formula that takes the arriving electrons' directions to be randomised. 1 fΩ m² is 10⁻¹⁵ Ω m².", "adhesion": "The work of separation is the least that was found for a cut at the join, with the foreign atoms free to take any place on either face, so a fast crack may need more. The leads' atoms only relax after each such move, though that can rebuild a face. None comes from or goes to the bulk on parting, so the faces keep any vacancies of the join. The potentials relaxed 692 partings, and r²SCAN their best 6. Those came from two independent searches, whose works agreed within 0.01 J/m². They tried other places for the foreign atoms only in cuts that ran among them or within about a plane of the nearest, though then from any depth, and only relaxed the other cuts. Each half keeps the stack's plane lattice, and was shaken and relaxed by r²SCAN, with no other search for reconstructions. The energies are single points with 28 k-points and 0.15 eV of smearing, extrapolated to none, each with a search for lower electronic states, which tries other magnetic orders in r²SCAN only. PBEsol and RPBE use r²SCAN's structures, scaled evenly to their own mean volume of the two leads."}, "checks_and_errors": {"resistance": "This method missed its lab check. On sharp joins of 27 pairs of elemental metals, the main method differed from the resistances measured in cold, mostly sputtered multilayers by a factor of 1.8 on average, with 16 too high, and several off by over threefold. A magnet counted by a quarter of the sum of its two spins' resistances. Without the 4 pairs that mix most in those samples the mean factor was 1.6. Where two pairs' measurements differ by over 75%, it ordered them rightly 83% of the time. Through a layer of h-BN it was many orders of magnitude under the one measurement, whose transferred sheet may not have been in clean contact. We found no usable measurement for a conducting liner, a residue or a compound's join. As a second code, SIESTA with TBtrans repeated 88 of our smaller junctions in PBEsol, on the same structures and by the same formula. Of those, 53 had a liner or residue, and 81 were drawn at random. It gave no result on 2 more. It hadn't finished 2 more. Our DFT code's whole resistance differed from SIESTA's by a median 1.9%, and by at most 17%.", "adhesion": "Works of adhesion missed our lab check, on 12 similar pairs, nearly all with Cu. Clean cells at 0 K differed from the measurements, most of which were made hot, by 99% of their size on average (10 too high).", "our_tests_of_these_stacks": "In 12 stacks, longer leads with refined k-points moved the resistance by under 4%, but by 9% through graphene. In eight, denser k-points moved the work by under 1%. The structure is far less sure. Nearly tied forms have differed twofold in resistance. In ten such joins a repeat of 1.6 to 2 times the area, with nearly the same amount, changed the resistance by a median 11% and by up to 33%. It changed the work by a median 11% and by up to 43%, except that the weakest join's doubled. Those changes include any misses of the searches. In 12 drawn at random, a search of twice the effort from another seed ended over 0.01 J/m² lower twice and higher twice, by up to 0.09 J/m² (about 4% of a typical work). ", "limits": "A join with foreign atoms is in the lowest form that was found with the conductors' faces free to rearrange, and not as a process would leave it. Leads of one conductor are aligned or twinned, so their clean join has no ordinary grain boundary and little or no resistance, whereas two conductors' has its own. The repeat is too small for wide islands. Semilocal functionals can make an oxide or a halide conduct too well."}, "layers_in_r²SCAN": {"lower Ir": {"crystal": "fcc", "surface_cells": 9, "principal_strains_in_the_plane_percent": [0.0, 0.0], "strain_along_the_normal_percent": 0.0}, "B": {"atoms": {"B": 2}, "atoms_per_nm2": 3.5, "range_of_their_heights_A": 0.95}, "upper Ir": {"crystal": "fcc", "surface_cells": 9, "principal_strains_in_the_plane_percent": [0.0, 0.0], "strain_along_the_normal_percent": 0.0, "least_angle_between_its_closest_rows_and_those_of_the_crystal_below_deg": 0, "orientation": "the lower lead's"}, "the_conductor's_atoms_at_the_join_beyond_two_perfect_faces": -1}, "resistance": {"by_method": {"r²SCAN": {"specific_resistance_fOhm_m2": 0.144, "conductance_per_fOhm_m2": 1.49, "perfect_crystal's_ballistic_conductance_per_fOhm_m2": 1.9, "percent_of_channels_reflected": 21.4, "change_in_the_resistance_on_every_other_k_point_percent": 2.7}, "PBEsol": {"specific_resistance_fOhm_m2": 0.14, "conductance_per_fOhm_m2": 1.497, "perfect_crystal's_ballistic_conductance_per_fOhm_m2": 1.9, "percent_of_channels_reflected": 21.0, "change_in_the_resistance_on_every_other_k_point_percent": 4.1}, "LAK": {"specific_resistance_fOhm_m2": 0.148, "conductance_per_fOhm_m2": 1.458, "perfect_crystal's_ballistic_conductance_per_fOhm_m2": 1.86, "percent_of_channels_reflected": 21.6, "change_in_the_resistance_on_every_other_k_point_percent": 3.5}, "PBEsol+SOC": {"specific_resistance_fOhm_m2": 0.161, "conductance_per_fOhm_m2": 1.402, "perfect_crystal's_ballistic_conductance_per_fOhm_m2": 1.81, "percent_of_channels_reflected": 22.6, "change_in_the_resistance_on_every_other_k_point_percent": -0.4}}, "range_across_methods_as_percent_of_their_mean": 13.9, "what_it_adds_to_a_via_of_10_by_10_nm_in_r²SCAN_ohm": 1.44}, "adhesion": {"the weakest cut": {"work_of_separation_J_m2": {"r²SCAN": 4.76, "PBEsol": 5.12, "RPBE": 3.94}, "B_atoms_on_each_half": {"lower": 0, "upper": 2}, "outer_layers_of_each_relaxed_half_ending_at_its_face": {"lower": "9 Ir / 9 Ir", "upper": "9 Ir / 8 Ir + 2 B (over 0.6 Å)"}, "work_functions_of_the_parted_faces_in_r²SCAN_eV": {"lower half": 5.54, "upper half": 5.48}}}, "other_low_forms": [{"r²SCAN_energy_over_the_given_form_J_m2": 0.144, "r²SCAN_specific_resistance_fOhm_m2": 0.162}, {"r²SCAN_energy_over_the_given_form_J_m2": 0.147, "the_conductor's_atoms_at_the_join_beyond_two_perfect_faces": 0, "r²SCAN_specific_resistance_fOhm_m2": 0.151}], "with_copper_for_comparison": {"Cu(111) | about 3 B atoms per nm² | Cu(111)": {"specific_resistance_fOhm_m2": {"r²SCAN": 0.198, "PBEsol": 0.195, "LAK": 0.207}, "work_of_separation_J_m2": {"r²SCAN": 3.02, "PBEsol": 3.2, "RPBE": 2.17}}}, "bonds_and_charges_in_r²SCAN": {"B": {"its_atoms": {"B": {"atoms": 2, "mean_bader_charge_e": 0.3}}, "their_neighbours": {"B-B": {"shortest_A": 1.66, "within_2.02_A": {"for_each_atom": 1.0, "mean_A": 1.66}}, "B-Ir": {"shortest_A": 2.17, "within_2.7_A": {"for_each_atom": 4.0, "mean_A": 2.19}}}, "the_leads'_atoms_within_its_range_of_heights": {"Ir": {"atoms": 8, "mean_bader_charge_e": -0.03}}, "the_leads'_atoms_that_it_touches_beyond_that_range": {"Ir": {"atoms": 4, "mean_bader_charge_e": -0.08}}}, "the leads' deeper relaxed planes": {"lower Ir": {"Ir": {"atoms": 16, "mean_bader_charge_e": 0.0}}, "upper Ir": {"Ir": {"atoms": 18, "mean_bader_charge_e": 0.0}}}, "net_bader_charge_e_per_nm2": {"B": 1.0}}, "notes": ["From the bottom up, the repeat's layers of atoms around the B are 9 Ir / 9 Ir / 8 Ir + 2 B (over 0.9 Å) / 9 Ir / 9 Ir, with 2.2, 2.2, 2.2 and 2.2 Å between their mean heights. Those foreign atoms have 1 bond to each other. The plane there that the fewest bonds between the leads' atoms cross has 89% as many as in the lower crystal, counting a bond as fading from 2.8 to 3.13 Å."], "structure": {"about": "The relaxed slab. Its first 18 atoms and its next 18 are perfect crystal, which the lower and the upper lead continue.", "cell_A": [[8.1564, 0.0, 0.0], [-4.0782, 7.0637, 0.0], [0.0, 0.0, 34.0]], "atoms_A": [["Ir", 2.719, 3.139, 8.72], ["Ir", 1.359, 5.494, 8.72], ["Ir", 4.078, 0.785, 8.72], ["Ir", 5.438, 3.139, 8.72], ["Ir", 4.078, 5.494, 8.72], ["Ir", 6.797, 0.785, 8.72], ["Ir", 0.0, 3.139, 8.72], ["Ir", -1.359, 5.494, 8.72], ["Ir", 1.359, 0.785, 8.72], ["Ir", 1.359, 3.924, 6.5], ["Ir", 0.0, 6.279, 6.5], ["Ir", 2.719, 1.57, 6.5], ["Ir", 4.078, 3.924, 6.5], ["Ir", 2.719, 6.279, 6.5], ["Ir", 5.438, 1.57, 6.5], ["Ir", -1.359, 3.924, 6.5], ["Ir", -2.719, 6.279, 6.5], ["Ir", 0.0, 1.57, 6.5], ["Ir", 2.679, 4.727, 24.246], ["Ir", 5.397, 0.018, 24.246], ["Ir", 4.038, 2.373, 24.246], ["Ir", 5.397, 4.727, 24.246], ["Ir", 8.116, 0.018, 24.246], ["Ir", 6.757, 2.373, 24.246], ["Ir", -0.04, 4.727, 24.246], ["Ir", 2.679, 0.018, 24.246], ["Ir", 1.319, 2.373, 24.246], ["Ir", 4.038, 3.942, 26.465], ["Ir", 2.679, 6.297, 26.465], ["Ir", 5.397, 1.588, 26.465], ["Ir", -1.4, 3.942, 26.465], ["Ir", -2.759, 6.297, 26.465], ["Ir", -0.04, 1.588, 26.465], ["Ir", 1.319, 3.942, 26.465], ["Ir", -0.04, 6.297, 26.465], ["Ir", 2.679, 1.588, 26.465], ["Ir", 5.421, 3.147, 15.366], ["Ir", 4.042, 5.477, 15.373], ["Ir", 6.814, 0.792, 15.372], ["Ir", 0.001, 3.119, 15.371], ["Ir", -1.401, 5.534, 15.374], ["Ir", 4.018, 0.799, 15.374], ["Ir", 2.716, 3.179, 15.373], ["Ir", 1.335, 5.507, 15.375], ["Ir", 5.429, 1.577, 13.159], ["Ir", 4.074, 3.926, 13.142], ["Ir", 2.72, 6.292, 13.163], ["Ir", -0.024, 1.582, 13.122], ["Ir", -1.37, 3.925, 13.158], ["Ir", -2.729, 6.289, 13.152], ["Ir", 2.703, 1.572, 13.151], ["Ir", 1.346, 3.916, 13.163], ["Ir", -0.002, 6.279, 13.148], ["Ir", 4.088, 2.362, 10.897], ["Ir", 2.715, 4.71, 10.923], ["Ir", 5.434, 0.0, 10.923], ["Ir", -1.362, 2.354, 10.915], ["Ir", 5.436, 4.695, 10.897], ["Ir", 0.002, -0.007, 10.925], ["Ir", 1.365, 2.354, 10.924], ["Ir", -0.005, 4.71, 10.924], ["Ir", 2.716, 0.0, 10.915], ["Ir", 2.701, 0.008, 17.621], ["Ir", 1.329, 2.363, 17.593], ["Ir", -0.03, 4.729, 17.588], ["Ir", 5.403, 0.012, 17.588], ["Ir", 4.036, 2.362, 17.582], ["Ir", 2.681, 4.727, 17.603], ["Ir", 8.131, 0.017, 17.594], ["Ir", 6.759, 2.374, 17.595], ["Ir", 5.409, 4.736, 17.58], ["Ir", -0.038, 6.297, 19.82], ["Ir", 2.678, 1.596, 19.813], ["Ir", 1.322, 3.956, 19.842], ["Ir", 2.671, 6.292, 19.841], ["Ir", 5.402, 1.586, 19.812], ["Ir", 4.041, 3.944, 19.812], ["Ir", -2.765, 6.297, 19.814], ["Ir", -0.038, 1.588, 19.822], ["Ir", -1.393, 3.943, 19.813], ["Ir", 1.311, 5.518, 22.036], ["Ir", 4.039, 0.807, 22.05], ["Ir", 2.681, 3.157, 22.05], ["Ir", 4.041, 5.512, 22.05], ["Ir", 6.76, 0.807, 22.049], ["Ir", 5.398, 3.159, 22.043], ["Ir", -1.401, 5.512, 22.05], ["Ir", 1.322, 0.803, 22.042], ["Ir", -0.042, 3.155, 22.049], ["B", 0.745, 1.135, 15.847], ["B", 1.931, 0.453, 14.899]]}, "run_times": ["r²SCAN relaxation of a bulk crystal, in our DFT code (1 atoms): 6 s on 8 vCPUs (AMD EPYC).", "r²SCAN relaxation of the bulk crystals on their common plane lattice, in our DFT code (1 atoms): 10 s on 8 vCPUs (AMD EPYC).", "search for the stack's forms with the learned potentials PET-MAD-XS and PET-MAD, 4 runs (91 atoms): 1,301 to 1,811 s each on 16 vCPUs (AMD EPYC, Intel Xeon).", "r²SCAN relaxation of the stack, in our DFT code, 13 runs (90 to 92 atoms): 375 to 1,484 s each on 16 vCPUs (AMD EPYC, Intel Xeon).", "r²SCAN single point of a strained bulk crystal, in our DFT code (1 atoms): 11 s on 8 vCPUs (AMD EPYC).", "r²SCAN single point, in our DFT code, in which at least one calculation stopped for want of memory, 3 runs: 1,740 to 2,256 s each on 16 vCPUs (Intel Xeon).", "r²SCAN single point, in our DFT code, 3 runs (91 to 92 atoms): 76 to 104 s each on one H100.", "search for the weakest cut with the learned potentials PET-MAD-XS and PET-MAD, 2 runs (91 atoms): 158 to 229 s each on 16 vCPUs (AMD EPYC).", "r²SCAN relaxation of one of the parted halves, in our DFT code, 12 runs (36 to 55 atoms): 60 to 291 s each on 16 vCPUs (AMD EPYC, Intel Xeon).", "r²SCAN single point, in our DFT code, 2 runs (36 to 55 atoms): 654 to 1,384 s each on 16 vCPUs (AMD EPYC).", "PBEsol relaxation of a bulk crystal, in our DFT code (1 atoms): 5 s on 8 vCPUs (AMD EPYC).", "PBEsol single point, in our DFT code, 3 runs (36 to 91 atoms): 412 to 1,190 s each on 16 vCPUs (AMD EPYC, Intel Xeon).", "RPBE relaxation of a bulk crystal, in our DFT code (1 atoms): 5 s on 8 vCPUs (AMD EPYC).", "RPBE single point, in our DFT code, 2 runs (36 to 55 atoms): 205 to 476 s each on 16 vCPUs (AMD EPYC, AMD EPYC 9R45).", "RPBE single point, in our DFT code, in which at least one calculation stopped for want of memory: 511 s on 16 vCPUs (AMD EPYC).", "RPBE single point, in our DFT code (91 atoms): 36 s on one H100.", "r²SCAN transmission in our DFT code, 3 runs (181 to 182 atoms): 107 to 111 s each on one H100.", "PBEsol transmission in our DFT code (181 atoms): 84 s on one H100.", "LAK transmission in our DFT code (181 atoms): 116 s on one H100.", "PBEsol+SOC transmission in our DFT code (181 atoms): 437 s on one H100."]}